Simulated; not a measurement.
{"formula": "SrBiCoRuO6", "space_group": "Pc", "property": "relaxed structure and formation energy", "method": {"name": "r²SCAN+U (U = 2.3 eV on Co)", "program": "dft", "known_error": "On oxides and halides with a U in our tests, it missed measured formation enthalpies by 0.03 eV per atom and volumes by 1% on average. Its competing phases and elements may have used any of our builds. Put on one zero, their energies agreed within 0.13 meV per atom in nine of ten, but about one magnetic run in fifty ended in another state."}, "notes": ["A learned potential took the relaxation's first steps, and DFT finished it. No distortion of lower symmetry was looked for, except any that an order of spins or orbitals brings, so the crystal may be unstable against one.", "The values with spin–orbit coupling rest on a further run, with no atom moved and the spins started along c. All the others leave it out. In our tests on four compounds of Pb, formation energies lay 0.12 eV per atom below measured enthalpies on average without the coupling, and 0.03 below with it.", "The hull is built from a list of measured and predicted phases of these elements, in the same method. Most of those were relaxed by a learned potential and then loosely by DFT, which in a few left the potential's cell as it was.", "The energies of the metals with a U, and of O₂, F₂ and Cl₂, each have a shift that is fitted to measured formation enthalpies.", "A label such as O1 counts that element's sites, in the structure's order.", "Our list of phases has no other structure of this formula, so none was compared.", "Its gap is called direct or indirect in the zone of the magnetic cell, which is twice as large as the crystal's primitive cell and folds its bands.", "The magnetic orders were compared without spin–orbit coupling, which is strong on Ru, and can change which is lowest.", "r²SCAN+U can choose the wrong magnetic order, or give one to a crystal that really has none."], "caution": "Some of these results are doubtful; see the notes after them.", "structure": {"cell": {"a": 5.488, "b": 5.705, "c": 9.631, "beta": 124.61}, "sites": [["Sr", "2a", 0, 0.2108, 0], ["Bi", "2a", 0.4824, 0.3166, 0.4763], ["Co", "2a", 0.2569, 0.2424, 0.7479], ["Ru", "2a", 0.7648, 0.2426, 0.2545], ["O", "2a", 0.0512, 0.4414, 0.2407], ["O", "2a", 0.0944, 0.2307, 0.4972], ["O", "2a", 0.4685, 0.2843, 0.0123], ["O", "2a", 0.5127, 0.0542, 0.2928], ["O", "2a", 0.598, 0.4825, 0.7965], ["O", "2a", 0.9224, 0.0306, 0.7154]], "relaxed_in": "r²SCAN+U (U = 2.3 eV on Co)", "before_relaxation": {"source": "a calculated one from the Alexandria database", "space_group": "Pc", "cell": {"a": 5.54, "b": 5.759, "c": 9.72, "beta": 124.65}, "sites": [["Sr", "2a", 0, 0.2084, 0], ["Bi", "2a", 0.4853, 0.3157, 0.4772], ["Co", "2a", 0.2589, 0.2434, 0.7493], ["Ru", "2a", 0.7642, 0.2433, 0.2536], ["O", "2a", 0.0471, 0.4419, 0.2362], ["O", "2a", 0.097, 0.2281, 0.4977], ["O", "2a", 0.4599, 0.2847, 0.0102], ["O", "2a", 0.5069, 0.054, 0.2915], ["O", "2a", 0.5996, 0.4807, 0.798], ["O", "2a", 0.9163, 0.0345, 0.7114]]}}, "values": {"formation_energy_eV_per_atom": -1.747, "energy_above_hull_meV_per_atom": 7, "band_gap_eV": 1.04, "gap_is_direct": true, "least_direct_gap_eV": 1.04, "density_g_per_cm3": 7.4, "volume_Å3_per_atom": 12.41, "magnetic_order": "antiferromagnetic", "kind_of_order_is_decided_in_this_method": true, "net_moment_μB_per_formula_unit": 0.0, "formation_energy_with_spin_orbit_eV_per_atom": -1.701, "band_gap_with_spin_orbit_eV": 0.97, "dimensions_of_bonding": 3, "is_polar": true, "nearest_neighbours_Å": {"Ru–O": 1.92, "Co–O": 2.05, "Bi–O": 2.27, "Sr–O": 2.49}, "neighbours": {"Sr": "12 O at 2.49 to 3.37 Å and 1 Ru at 3.24 Å [2 more Ru at 3.36 to 3.46 Å]", "Bi": "8 O (5 at 2.27 to 2.44 and 3 at 2.74 to 3.02 Å) [2 more O at 3.29 to 3.30 Å]", "Co": "6 O at 2.05 to 2.15 Å [CoO₆ octahedron, angles 81 to 97°]", "Ru": "6 O at 1.92 to 2.00 Å [RuO₆ octahedron, angles 83 to 95°]", "O1 and O5": "1 Ru at 1.97 to 2.00 Å, 1 Co at 2.11 to 2.15 Å, 2 Bi (1 at 2.27 to 2.44 and 1 at 2.93 to 3.02 Å) and 1 Sr at 2.49 to 2.54 Å", "O2 and O3": "1 Ru at 1.96 to 1.98 Å, 1 Co at 2.05 to 2.13 Å, 1 Bi at 2.30 to 2.31 Å and 2 Sr (1 at 2.54 to 2.57 and 1 at 3.02 to 3.23 Å)", "O4": "1 Ru at 1.95 Å, 1 Co at 2.08 Å (Ru–O–Co 151°), 1 Bi at 2.39 Å and 2 Sr at 2.71 and 2.77 Å", "O6": "1 Ru at 1.92 Å, 1 Co at 2.07 Å (Ru–O–Co 155°), 2 Sr at 2.72 Å and 1 Bi at 2.74 Å"}, "shortest_distances_of_other_pairs_Å": {"Bi–Co": 3.1, "Sr–Co": 3.25, "Bi–Ru": 3.27, "Sr–Bi": 3.82, "Co–Ru": 3.89}, "lowest_mixture_of_other_formulas": [{"formula": "Sr3CoRu2O9", "space_group": "P-3m1", "share_of_atoms": 0.45, "formation_energy_eV_per_atom": -2.175, "structure_is_from": "Alexandria"}, {"formula": "SrBi3Ru4O14", "space_group": "C2", "share_of_atoms": 0.22, "formation_energy_eV_per_atom": -1.527, "structure_is_by_analogy": true}, {"formula": "Bi2O3", "space_group": "P2_1/c", "share_of_atoms": 0.175, "formation_energy_eV_per_atom": -1.373, "structure_is_from": "the Materials Project"}, {"formula": "Co3O4", "space_group": "Fd-3m", "share_of_atoms": 0.105, "formation_energy_eV_per_atom": -1.309, "structure_is_from": "the Materials Project"}, {"formula": "CoO", "space_group": "P6_3mc", "share_of_atoms": 0.05, "formation_energy_eV_per_atom": -1.233, "structure_is_from": "the Materials Project"}], "energy_above_that_mixture_meV_per_atom": 7}, "notes_on_the_results": {"notes": ["Through its 12 O, Sr shares faces with 4 Bi, 4 Co and 4 Ru, an edge with 1 Bi, and corners with 12 Sr and 1 Bi. Through its 8 O, Bi shares faces with 4 Sr, 1 Co and 1 Ru, edges with 1 Sr, 2 Co and 2 Ru, and corners with 1 Sr, 4 Bi, 1 Co and 1 Ru. Through its 6 O, Co shares faces with 4 Sr and 1 Bi, edges with 2 Bi, and corners with 1 Bi and 6 Ru. Through its 6 O, Ru shares faces with 4 Sr and 1 Bi, edges with 2 Bi, and corners with 1 Bi and 6 Co.", "The formation energy is relative to fcc Sr (ferromagnetic in r²SCAN, unlike the real metal; the moments lower that metal by about 8 meV per Sr atom), rhombohedral Bi, Co's fitted energy, hcp Ru and O₂'s fitted energy.", "The CoO in the mixture lies 4 meV per atom below its usual form, which is in space group Fm-3m (COD 1533087).", "Occupations of the d shells' natural orbitals, out of 1 for each spin, with U = 2.3 eV on Co: Co, majority 1.00 × 2, 0.99, 0.98 × 2 and minority 0.98, 0.97, 0.13, 0.12, 0.05.", "The electrons with a U may settle in several states, and this is the lowest that a search found in this cell.", "The crystal has moments on Ru, which has no U, and in our tests on such compounds the gap in r²SCAN+U was typically a third of HSE06's."]}, "run_times": {"relaxation_and_ground_state": ["The learned potential PET-OMat, first guess at the structure, which DFT may not use (20 atoms): 9 s on 4 vCPUs (Intel Xeon).", "r²SCAN+U single point, 4 runs (20 atoms): from 26 s (72 k-points, light settings) to 52 s (36 k-points, spin-polarised) on 4 vCPUs (Intel Xeon), summing to 2.8 min.", "r²SCAN+U single point, 26 runs (spin-polarised): from 13 s (40 atoms, 12 k-points, light settings) to 2.1 min (40 atoms, 80 k-points) on 16 vCPUs, summing to 17 min.", "r²SCAN+U search for the lowest filling of the orbitals, 2 runs (spin-polarised, light settings): 63 s (40 atoms, 9 k-points) and 3.3 min (20 atoms, 12 k-points) on 4 vCPUs (Intel Xeon).", "r²SCAN+U relaxation, 3 runs (spin-polarised): from 51 s (40 atoms, 3×3×3 k-mesh, 6 steps) to 57 s (40 atoms, 24 k-points, 7 steps) on 16 vCPUs (AMD EPYC), summing to 2.7 min.", "r²SCAN+U single point with band energies, 3 runs (40 atoms, spin-polarised): from 35 s (18 k-points, bands at 12 k-points) to 2.0 min (80 k-points, bands at 67 k-points) on 16 vCPUs, summing to 3.6 min.", "r²SCAN+U+SOC single point with band energies (40 atoms, 18 k-points, bands at 12 k-points): 74 s on 16 vCPUs (AMD EPYC).", "Together these used 6.9 vCPU-hours."]}}